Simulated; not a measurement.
{"formula": "Rb3AuPb4", "space_group": "Pmmn", "property": "surface energy and band edges", "of": {"face": "(0 1 0)", "termination": "half a plane of Rb, with Pb at 1.73 Å beneath it as cut"}, "method": {"name": "r²SCAN on a slab, with HSE06 for the band edges that are marked so", "program": "dft", "known_error": "In our tests on ten faces, ionisation energies were on average 0.4 eV off in HSE06 and 0.8 in r²SCAN, and up to 1.1 and 1.7 too low (MgO), and seven faces' affinities 0.3 and 0.4 eV off on average, and up to 0.9 and 1.2; the surface energy is untested."}, "notes": ["The cut leaves half of one plane on each side, and a face that ends in a whole plane can have very different values.", "The cut breaks 16.2 Rb–Pb (4.00 to 4.13 Å) bonds per nm², besides 8.1 Rb–Rb (4.24 to 4.33 Å) contacts, for the two new faces together.", "The slab is bare and stoichiometric. A learned potential (PET-OMat) chose its cut and starting positions, from which r²SCAN relaxed it, with its middle held. A reconstruction may have been missed.", "The remaining notes are on the crystal's structure and ground state.", "Without spin–orbit coupling, the gap in r²SCAN of a compound of Pb, Bi or Po can be far wider than the real one, as it is in PbTe and Bi₂Te₃."], "caution": "Some of these results are doubtful; see the notes after them.", "values": {"surface_energy_J_per_m2": 0.21, "ionisation_energy_eV": 1.48, "electron_affinity_eV": 0.93, "ionisation_energy_hse06_eV": 1.63, "electron_affinity_hse06_eV": 0.96, "gap_at_face_eV": 0.54, "tensile_surface_stress_averaged_over_directions_N_per_m": 0.1, "outer_atoms_move_out_from_slab_middle_A": {"Rb": -0.23}}, "structure": {"origin_choice": 2, "cell": {"a": 7.182, "b": 13.408, "c": 6.896}, "sites": [["Rb", "2a", 0.25, 0.25, 0.0528], ["Rb", "4e", 0.25, 0.0001, 0.6753], ["Au", "2b", 0.25, 0.75, 0.8159], ["Pb", "4e", 0.25, 0.6292, 0.1674], ["Pb", "4f", 0.5213, 0.25, 0.5351]], "relaxed_in": "r²SCAN", "starting_structure": "a calculated one from the Materials Project", "slab": {"atoms": 32, "thickness_A": 26.8, "surface_cell": {"a": 6.9, "b": 7.18, "gamma": 90.0}}}, "ground_state": {"method": "r²SCAN", "program": "dft", "energy_above_hull_meV_per_atom": 0, "magnetic_order": "none"}, "notes_on_the_results": {"notes": ["The ionisation energy lies outside the usual range, so it may be wrong.", "The values leave out spin–orbit coupling, which takes the crystal's gap from 0.54 to 0.58 eV, and can move both band edges.", "The remaining notes are on the crystal's structure and ground state.", "The crystal's relaxation moved far from the starting structure."]}, "run_times": {"this_property": ["The learned potential PET-OMat, first guess at the structure, which DFT may not use (16 atoms): 8 s on 4 vCPUs (Intel Xeon).", "The learned potential PET-OMat, screening and relaxations of candidate slabs, 3 runs (at most 128 atoms): from 48 s (1 face) to 7.5 min (12 faces) on 16 vCPUs (AMD EPYC), summing to 9.2 min.", "r²SCAN single point, 10 runs: from 13 s (32 atoms, 6 k-points, cell with vacuum) to 2.2 min (48 atoms, 32 k-points, cell with vacuum) on 16 vCPUs, summing to 7.4 min.", "r²SCAN single point, 5 runs (16 atoms): from 16 s (9 k-points, cell with vacuum) to 28 s (20 k-points, cell with vacuum) on 4 vCPUs (AMD EPYC), summing to 1.9 min.", "r²SCAN relaxation in a fixed cell, 6 runs (cell with vacuum): from 19 s (16 atoms, 16 k-points, 5 steps) to 1.7 min (48 atoms, 8 k-points, 6 steps) on 16 vCPUs, summing to 5.2 min.", "r²SCAN single point with band energies, 3 runs (cell with vacuum): from 31 s (32 atoms, 20 k-points, bands at 16 k-points) to 87 s (48 atoms, 10 k-points, bands at 17 k-points) on 16 vCPUs (AMD EPYC), summing to 3.0 min.", "r²SCAN single point with band energies, 2 runs (16 atoms, bands at 1 k-point): 17 s (24 k-points) and 20 s (32 k-points) on 4 vCPUs (AMD EPYC).", "HSE06 single point with band energies (16 atoms, 24 k-points, bands at 3 k-points): 27 s on 32 vCPUs (AMD EPYC).", "HSE06 single point, 3 runs (cell with vacuum): from 31 s (16 atoms, 9 k-points) to 2.6 min (32 atoms, 6 k-points) on 16 vCPUs, summing to 4.9 min.", "Together these used 8.3 vCPU-hours.", "These runs were for 4 cuts of its faces together."]}}